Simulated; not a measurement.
{"formula": "Cu4GeP8", "space_group": "I4_1/a", "property": "electric field gradients and quadrupole couplings", "method": {"name": "r²SCAN", "program": "dft", "known_error": "In our tests on 74 crystals, 83 quadrupole couplings of various elements lay typically 10% from the measured ones, and within 25% four times in five, though small ones can be far off."}, "notes": ["The gradients are for atoms at rest. Vzz is the tensor's principal value of largest size. A coupling is the size of eQVzz/h, for the isotope's tabulated quadrupole moment Q (Stone, IAEA, INDC(NDS)-0833, 2021). A site's number counts its element's sites in the structure's order.", "The remaining notes are on the crystal's structure and ground state.", "The gap in r²SCAN is typically 20 to 30% too narrow, by our tests."], "caution": "Some of these results are doubtful; see the notes after them.", "values": {"sites": {"Cu": {"Vzz_1e21_V_per_m2": 3.89, "asymmetry": 0.27, "Vzz_axis": "at 88° to its shortest bond (to P)", "isotope": "63Cu", "quadrupole_coupling_size_MHz": 20.7, "highest_NQR_line_MHz": 10.5}, "Ge": {"Vzz_1e21_V_per_m2": -0.15, "asymmetry": 0.0, "isotope": "73Ge", "quadrupole_coupling_size_MHz": 0.711, "highest_NQR_line_MHz": 0.118}, "P1": {"Vzz_1e21_V_per_m2": 6.85, "asymmetry": 0.91}, "P2": {"Vzz_1e21_V_per_m2": -8.43, "asymmetry": 0.28}}}, "structure": {"origin_choice": 2, "cell": {"a": 12.269, "c": 5.708}, "sites": [["Cu", "16f", 0.0112, 0.0456, 0.6911], ["Ge", "4a", 0, 0.25, 0.125], ["P", "16f", 0.0914, 0.1333, 0.3782], ["P", "16f", 0.1536, 0.478, 0.1022]], "relaxed_in": "r²SCAN", "starting_structure": "a guess, made by putting other elements into another crystal's structure, and relaxing or resizing it with learned potentials"}, "ground_state": {"method": "r²SCAN", "program": "dft", "energy_above_hull_meV_per_atom": 14, "magnetic_order": "none"}, "notes_on_the_results": {"notes": ["By Löwdin's projections, Cu's d orbitals hold 9.76 electrons, and dxy + dx²−y² − (dxz + dyz)/2 − dz² is 0.00, with z along the axis of Vzz. These counts move charge from anions to cations, so they compare only between sites with like neighbours, and to about 0.03 electron. A positive imbalance makes Vzz more positive, but uneven p orbitals, which aren't counted, often outweigh it.", "Where the asymmetry is near 1, Vzz's sign and axis say little."]}, "run_times": {"this_property": ["r²SCAN single point with electric field gradients (26 atoms, 81 k-points): 47 s on 4 vCPUs (Intel Xeon).", "r²SCAN single point (26 atoms, 81 k-points): 75 s on 4 vCPUs (Intel Xeon).", "Together these used 8.1 vCPU-minutes."]}}